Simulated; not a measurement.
{"formula": "Y2O3", "space_group": "P-3m1", "property": "point defect", "of": {"defect": "Zr on Y's site"}, "method": {"name": "r²SCAN supercell at one k-point, searched from several starting structures in PBEsol, corrected for its size, and set against HSE06's band edges", "program": "VASP 6.6.1, with our DFT code for the band edges and the permittivity, and pydefect 0.10.1 for the correction", "known_error": "Twenty donors' levels were 0.15 eV from measured ones on average, but the seven deeper than 0.1 eV were 0.4 off and the worst 1.4; formation energies were 0.5 eV off for Schottky and Frenkel pairs, nearly all in halides, and a like calculation of neutral oxygen vacancies was 0.8 eV off."}, "notes": ["Charges from +1 to −1 were calculated, in a supercell of 70 atoms whose images lie 9.7 Å apart. There, at one mean-value k-point, away from Γ, VASP relaxed eleven defect structures with PBEsol, and then, with r²SCAN, the best at each charge that the defect held. A relaxation stops, often at its first step in the second functional, once it is predicted to gain under 4 meV more in the first or 8 meV in the second, and that gain is counted. One that runs out of steps may have up to 50 meV left. The size correction (after Kumagai and Oba) uses a static permittivity of 18.7 to 19.1 by axis.", "Where Zr has a partly filled d or f shell, its levels are less sure, since r²SCAN misplaces such a shell.", "The remaining notes are on the crystal's structure and ground state.", "The gap in r²SCAN is typically 20 to 30% too narrow, by our tests."], "caution": "Some of these results are doubtful; see the notes after them.", "values": {"host_band_gap_eV": 5.75, "stable_charges": null, "transition_levels": [{"charges": "+1/0", "above_valence_band_eV": null, "below_conduction_band_eV": null}, {"charges": "0/-1", "above_valence_band_eV": null, "below_conduction_band_eV": null}], "formation_energy_with_fermi_level_at_valence_band_top_eV": {"+1": -3.5, "0": null, "-1": 6.74}, "formation_energy_with_fermi_level_in_mid_gap_eV": -0.63, "growth_for_these_energies": {"favours_the_defect": "most", "chemical_potentials_from_elements_at_0_K_eV": {"Zr": -0.11, "Y": -0.9}, "in_equilibrium_with": ["solid Zr₃O from the Materials Project", "solid Y₄Zr₃O₁₂ from the Materials Project"]}, "unpaired_electrons": {"+1": 0, "0": 1, "-1": 0}}, "structure": {"cell": {"a": 3.656, "c": 5.847}, "sites": [["Y", "2d", "1/3", "2/3", 0.2492], ["O", "1a", 0, 0, 0], ["O", "2d", "1/3", "2/3", 0.6467]], "relaxed_in": "r²SCAN", "starting_structure": "a calculated one from the Open Quantum Materials Database"}, "ground_state": {"method": "r²SCAN", "program": "our DFT code", "energy_above_hull_meV_per_atom": 55, "magnetic_order": "none"}, "notes_on_the_results": {"notes": ["Aligned by the mean electrostatic potential, HSE06's valence-band top lies 0.73 eV below r²SCAN's, and its conduction-band bottom 0.32 eV above r²SCAN's, whose gap is 4.69 eV with the supercell's settings. Unless it is said below, a deep level stays put while those edges move, so its depth changes by that edge's shift.", "The charges' crossing (+1/−1) lies 5.12 eV above the valence-band top.", "At a charge of +1, it has 7 O at 2.07 to 2.47 Å, where Y had 7 O at 2.20 to 2.56 Å. At a charge of −1, it has 5 O at 2.05 to 2.22 Å, where Y had 7 O at 2.20 to 2.56 Å (of which 2 O are now 2.94 to 2.97 Å away), and lies 0.4 Å off the site. At a charge of 0 the defect has the localised electron. 67% of its orbital is on one Zr. The Zr's 7 bonds to O, of 2.07 to 2.47 Å, change by between −0.10 and +0.36 Å.", "The following capture's numbers are only for information, and aren't settled, since the energy of one of its two charges isn't. At a charge of 0 the defect can capture a hole from the valence-band top, which frees 4.72 eV. The atoms then move, by 3.0 amu^½ Å in mass-weighted distance, and give 1.06 eV to phonons, so the emission peaks at 3.66 eV. Of that relaxation, 0.39 eV is the correction for the cell's size, mostly for the ions' polarisation beyond it. The motion and its forces are only those within the cell. By the forces that set off that motion, the phonons' mean energy is 64 meV, and so the Huang–Rhys factor is 17. That makes the band 0.61 eV wide at half its height in the cold, and 0.67 eV at 300 K. The two states' parabolas cross 3.2 eV up, which is the classical barrier to capture without light. Any error in HSE06's gap passes into these energies.", "At a charge of 0 the electron settles deeply on Zr, whose empty d levels r²SCAN may put far too low, so that charge's energy and levels aren't settled.", "These numbers aren't settled, and are only for information. The charges that came out stable are +1, 0 and −1. With the Fermi level at the valence-band top, the formation energy came out at 1.22 eV at a charge of 0. A localised carrier's energy is from an orbital of the distorted cell without it, and moves with its band edge from r²SCAN to HSE06. Counted from the valence-band top, the runs put the level (+1/0) at 4.72 eV and the level (0/−1) at 5.52 eV.", "O₂ is taken as no richer than at 1000 K and 1 bar, and all else is at 0 K. With the Fermi level less than 3.50 eV above the valence-band top its energy is below zero, so it would form until it had pushed the Fermi level back.", "Only the nearest neighbours are listed, so longer bonds may be left out. HSE06 often makes so wide a gap too narrow, by a few tenths of an eV or, in the widest, by over 2 eV, so levels may lie further from one edge or both than is given, and one just inside the true gap may be missed. The edges' error also passes into the formation energies of charged states, and of those with a shallow or localised carrier.", "The remaining notes are on the crystal's structure and ground state.", "The crystal lies 55 meV per atom above another structure of this formula, a measured one (COD 1513300) in space group Ia-3."]}, "run_times": {"this_property": ["Our DFT code, r²SCAN single point (5 atoms, 196 k-points): 2 s on 4 vCPUs (AMD EPYC 9R45).", "Our DFT code, HSE06 single point with band energies (5 atoms, 100 k-points, bands at 2 k-points): 12 s on 16 vCPUs (AMD EPYC).", "Our DFT code, r²SCAN single point with band energies (5 atoms, 320 k-points, bands at 4 k-points): 6 s on 4 vCPUs (AMD EPYC).", "Our DFT code, r²SCAN DFPT Γ-point phonons, permittivity and Born charges with their ground state (5 atoms, 196 k-points, further k-points of its own for the field's response): 24 s on 4 vCPUs (Intel Xeon Platinum 8175M).", "pydefect, finite-size charge corrections, 18 runs: 2 to 5 s each on 4 vCPUs, summing to 49 s.", "Its runs, timed or not, include those on the perfect crystal, and any on an element, but not those behind its hull of competing phases."]}}